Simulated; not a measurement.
{"formula": "C10H9Cl4N3Pt", "space_group": "P2_1/m", "property": "relaxed structure and formation energy", "method": {"name": "r²SCAN+rVV10", "program": "dft", "known_error": "On molecular and organic crystals with hydrogen in our tests, none with a Hubbard U, it put 14 formation energies 0.1 eV per atom below their measured enthalpies, and made volumes 5% too small, on average. Its competing phases and elements may have used any of our builds. Put on one zero, their energies agreed within 0.13 meV per atom in nine of ten, but about one magnetic run in fifty ended in another state."}, "notes": ["The values with spin–orbit coupling rest on a further run, with no atom moved. All the others leave it out.", "The hull is built from a list of measured and predicted phases of these elements, in the same method. Most of those were relaxed by a learned potential and then loosely by DFT, which in a few left the potential's cell as it was.", "In our tests the cohesive energies of 22 transition metals missed by 0.4 eV per atom on average, and a compound carries its elements' errors in proportion.", "The formation energy leaves out zero-point energy, which matters with so much hydrogen, and in our tests those of compounds rich in N–H bonds lay 0.06 to 0.19 eV per atom below their measured enthalpies.", "The cohesive energy is relative to free atoms, and not to free molecules.", "An organic compound can lie far above the hull and still keep, since its bonds change only over high barriers.", "The groups are judged by their atoms' distances, and leave out bonds to metals.", "A label such as C1 counts that element's sites, in the structure's order.", "The formation energy is relative to fcc Pt, graphite, N₂ molecules, H₂ molecules and Cl₂ molecules.", "Our list of phases has no other structure of this formula, so none was compared."], "caution": "Some of these results are doubtful; see the notes after them.", "structure": {"cell": {"a": 6.574, "b": 13.95, "c": 7.612, "beta": 114.47}, "sites": [["Pt", "2e", 0.0195, 0.25, 0.3183], ["C", "4f", 0.1766, 0.1617, 0.0424], ["C", "4f", 0.2296, 0.0639, 0.3068], ["C", "4f", 0.2292, 0.0852, 0.9503], ["C", "4f", 0.2834, 0.5023, 0.0412], ["C", "4f", 0.292, 0.5125, 0.2263], ["N", "2e", 0.1373, 0.25, 0.9551], ["N", "4f", 0.1648, 0.1484, 0.2131], ["H", "2e", 0.1468, 0.25, 0.825], ["H", "4f", 0.2209, 0.0593, 0.4452], ["H", "4f", 0.2274, 0.0971, 0.809], ["H", "4f", 0.3201, 0.5625, 0.9693], ["H", "4f", 0.3378, 0.5798, 0.3039], ["Cl", "2e", 0.3377, 0.25, 0.6078], ["Cl", "2e", 0.7007, 0.25, 0.0287], ["Cl", "4f", 0.1492, 0.6341, 0.5667]], "relaxed_in": "r²SCAN+rVV10", "before_relaxation": {"source": "a measured one from the Crystallography Open Database", "space_group": "P2_1/m", "cell": {"a": 6.719, "b": 14.014, "c": 7.671, "beta": 114.86}, "sites": [["Pt", "2e", 0.0201, 0.25, 0.3204], ["C", "4f", 0.178, 0.1618, 0.0498], ["C", "4f", 0.2265, 0.0635, 0.3105], ["C", "4f", 0.2327, 0.086, 0.9596], ["C", "4f", 0.2846, 0.5011, 0.0497], ["C", "4f", 0.289, 0.5115, 0.2308], ["N", "2e", 0.1368, 0.25, 0.9607], ["N", "4f", 0.1641, 0.1483, 0.2165], ["H", "2e", 0.2146, 0.25, 0.8866], ["H", "4f", 0.2266, 0.0563, 0.4337], ["H", "4f", 0.2339, 0.0947, 0.8372], ["H", "4f", 0.3172, 0.5538, 0.9882], ["H", "4f", 0.3349, 0.57, 0.2987], ["Cl", "2e", 0.3304, 0.25, 0.6089], ["Cl", "2e", 0.7089, 0.25, 0.0323], ["Cl", "4f", 0.1442, 0.6355, 0.5671]]}}, "values": {"formation_energy_eV_per_atom": -0.202, "energy_above_hull_meV_per_atom": 223, "cohesive_energy_eV_per_atom": 4.79, "band_gap_eV": 1.43, "gap_is_direct": false, "least_direct_gap_eV": 1.54, "density_g_per_cm3": 2.66, "volume_Å3_per_atom": 11.77, "magnetic_order": "none", "formation_energy_with_spin_orbit_eV_per_atom": -0.204, "band_gap_with_spin_orbit_eV": 1.48, "least_direct_gap_with_spin_orbit_eV": 1.59, "covalent_groups_of_non_metals_per_formula_unit": {"C10H9N3": 1}, "dimensions_of_bonding": 0, "is_polar": false, "nearest_neighbours_Å": {"N–H": 1.02, "C–H": 1.08, "C–N": 1.35, "Pt–N": 2.05, "Pt–Cl": 2.33}, "neighbours": {"Pt": "2 N at 2.05 Å (88° apart) and 4 Cl at 2.33 Å [PtN₂Cl₄ octahedron]", "C1": "2 N at 1.35 and 1.37 Å and 1 C at 1.40 Å", "C2": "1 H at 1.08 Å, 1 N at 1.35 Å and 1 C at 1.37 Å (N–C–C 122°)", "C3, C4 and C5": "1 H at 1.08 Å and 2 C at 1.37 to 1.40 Å (C–C–C 118 to 120°)", "N1": "1 H at 1.02 Å and 2 C at 1.37 Å (C–N–C 128°)", "N2": "2 C at 1.35 Å (120° apart) and 1 Pt at 2.05 Å", "H1": "1 N at 1.02 Å, facing 1 Cl at 2.46 Å (N–H···Cl 155°)", "H2, H3, H4 and H5": "1 C at 1.08 Å", "Cl1, Cl2 and Cl3": "1 Pt at 2.33 Å"}, "lowest_mixture_of_other_formulas": [{"formula": "C", "share_of_atoms": 0.37}, {"formula": "NH4Cl", "space_group": "P-43m", "share_of_atoms": 0.306, "formation_energy_eV_per_atom": -0.706, "structure_is_from": "the Materials Project"}, {"formula": "(NH4)2PtCl6", "space_group": "P2_1/c", "share_of_atoms": 0.276, "formation_energy_eV_per_atom": -0.754, "structure_is_by_analogy": true}, {"formula": "N2", "space_group": "P4_2/mnm", "share_of_atoms": 0.028, "formation_energy_eV_per_atom": -0.047, "structure_is_from": "the Materials Project"}, {"formula": "Pt", "share_of_atoms": 0.021}], "energy_above_that_mixture_meV_per_atom": 223}, "measured": ["Measured at 200 K: a = 6.719 Å, b = 14.014 Å, c = 7.671 Å and β = 114.86° (Zeitschrift für Kristallographie - New Crystal Structures 226, 633, 2011; COD 8103257). The relaxed volume is 3.0% smaller. In the measured cell, the relaxed fractional coordinates put every atom but H within 0.07 Å of its measured place, and every H within 0.50 Å. A measured place of H is often rough, above all where it was found with X-rays, which hardly see H and put it too near the atom that it is bonded to."], "notes_on_the_results": {"notes": ["DFT reaches this structure both by itself and after a learned potential has taken the relaxation's first steps. No distortion of lower symmetry was looked for, except any that an order of spins or orbitals brings, so the crystal may be unstable against one.", "The strongest bonds, judged by their lengths, form separate PtC₁₀N₃H₉Cl₄ groups, and the shortest contact between those is H–Cl at 2.46 Å. Between atoms other than H it is Cl–Cl at 3.10 Å.", "No moments survive from a start with parallel spins.", "The band gap is indirect, from the zone-boundary point k = (0.5, 0, 0) to the zone-boundary point k = (0.5, 0, −0.5). The least direct gap lies at the zone-boundary point k = (0.5, 0, −0.5). Here k is in the reciprocal axes of the conventional cell.", "In our tests on crystals of molecules, so narrow a gap in r²SCAN+rVV10 was typically 25 to 40% narrower than HSE06's."]}, "run_times": {"relaxation_and_ground_state": ["The learned potential PET-MAD, first guess at the structure, which DFT may not use (54 atoms): 29 s on 4 vCPUs (AMD EPYC).", "r²SCAN+rVV10 single point, 3 runs (54 atoms): from 8 s (12 k-points) to 17 s (18 k-points, spin-polarised) on 16 vCPUs (AMD EPYC), summing to 41 s.", "r²SCAN+rVV10 relaxation, 4 runs (54 atoms): from 16 s (12 k-points, 8 steps) to 34 s (18 k-points, 11 steps) on 16 vCPUs (AMD EPYC), summing to 86 s.", "r²SCAN+rVV10 single point with band energies, 2 runs (54 atoms, 18 k-points): 14 s (bands at 20 k-points) and 20 s (bands at 56 k-points) on 16 vCPUs (AMD EPYC).", "r²SCAN+rVV10+SOC single point with band energies (54 atoms, 12 k-points, bands at 12 k-points): 32 s on 16 vCPUs (AMD EPYC).", "Together these used 53 vCPU-minutes."]}}